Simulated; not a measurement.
{"formula": "Sr2NiSbO6", "space_group": "I4/m", "property": "refractive index and optical absorption", "method": {"name": "r²SCAN+U by independent particles, moved to HSE06's gap, without excitons, local fields, phonons or spin–orbit coupling", "program": "dft", "known_error": "We have no test on magnets, and in our tests on 54 other crystals with direct gaps over 1.2 eV, it missed the refractive index measured below the gap by 3% on average."}, "notes": ["HSE06 can hold up moments and open a false gap in a compound that is really a metal, as many with one d electron or a mixed valence are.", "The onsets share the error of HSE06's gap. In our tests on 44 magnetic insulators of 3d metals, HSE06 missed the measured gap, mostly an edge of absorption, by 0.7 eV on average, and was usually too wide.", "Coordinates of k are in the reciprocal axes of the conventional cell.", "The remaining notes are on the crystal's structure and ground state.", "In our tests on oxides, the gap in r²SCAN with a U missed measured ones by 0.5 eV on average, and was about as often too wide as too narrow.", "r²SCAN+U can choose the wrong magnetic order, or give one to a crystal that really has none."], "caution": "Some of these results are doubtful; see the notes after them.", "values": {"refractive_index_at_long_wavelengths": 2.5, "electronic_permittivity": 6.26, "refractive_index_at_589_nm": 3.83, "refractive_index_at_589_nm_by_polarisation": {"across c": 4.03, "along c": 3.41}, "birefringence_at_long_wavelengths": 0.319, "birefringence_at_589_nm": 0.621, "abbe_number": null, "onset_of_direct_absorption_at_1_per_μm_eV": 1.98, "onset_above_band_gap_eV": 0.69, "onset_of_direct_absorption_at_10_per_μm_eV": 2.0, "direct_absorption_at_589_nm_per_μm": 27, "efficiency_of_an_ideal_solar_cell_0.5_μm_thick_by_direct_absorption_percent": 13.5}, "structure": {"cell": {"a": 5.434, "c": 8.236}, "sites": [["Sr", "4d", 0, 0.5, 0.25], ["Ni", "2a", 0, 0, 0], ["Sb", "2b", 0, 0, 0.5], ["O", "4e", 0, 0, 0.2621], ["O", "8h", 0.1995, 0.2904, 0]], "relaxed_in": "r²SCAN+U (U = 2.4 eV on Ni)", "starting_structure": "a calculated one from the Alexandria database"}, "ground_state": {"method": "r²SCAN+U", "program": "dft", "energy_above_hull_meV_per_atom": 37, "magnetic_order": "ferromagnetic"}, "notes_on_the_results": {"notes": ["Every transition is moved up by 1.19 eV, which makes the least direct gap 1.98 eV, as in HSE06. The band gap in HSE06 is 1.29 eV, and without phonons nothing is absorbed between the two.", "The transition across r²SCAN+U's least direct gap, at a point near k = (0.49, 0.25, 0.48), is weak: its Kane energy 2|p|²/m is 0.12 eV, as a mean over polarisations (0.00 across c and 0.34 along c). No transition at that point up to 3.0 eV higher has a mean Kane energy of 1 eV. But absorption is strong just above that gap, so the transition across the least direct gap doesn't describe the edge.", "Up to 9 eV, the mean ε₂, smoothed by 0.1 eV, has peaks of 11 at 2.2 eV, 3.2 at 3.6 eV, 2.8 at 4.7 eV and 2.6 at 6.8 eV.", "Light of 589 nm lies above the direct gap, so the index there is the real part of a complex one, which we haven't tested and which can change fast with the wavelength. The mean index doesn't rise from 656 nm to 486, where it is 3.42 and 2.40, so it has no Abbe number.", "Sunlight (AM1.5G) offers 36.1 mA/cm² above the band gap of 1.29 eV, of which a film 500 nm thick on a mirror, with no reflection at its front, absorbs 15.1 by direct transitions. With only the radiative loss of a perfect absorber with that gap, a film's efficiency would be 13.5%. With so indirect a gap a real film also absorbs with a phonon's help, as silicon does, and could be far more efficient. That is as uncertain as the absorption near the edge.", "The shift exceeds the gap that it corrects, so the strength of the absorption near the edge is uncertain. Where that absorption is strong, the index is uncertain too, even at long wavelengths. In a magnet one shift for all transitions is crude, and those within an ion's own shell, which colour many such crystals, are missing. If p, d or f levels of Sb form a band edge, spin–orbit coupling mixes them, which can brighten a weak or forbidden transition, though not one that parity forbids.", "The remaining notes are on the crystal's structure and ground state.", "The gap depends on the magnetic order: on the k-points of the final runs in r²SCAN+U, an order with opposed spins at +10.1 meV per Ni has a gap about 0.3 eV wider than the given order's."]}, "run_times": {"this_property": ["HSE06 single point with band energies (10 atoms, 4×4×4 k-mesh, bands at 2 k-points, spin-polarised): 27 s on 16 vCPUs (AMD EPYC).", "r²SCAN+U single point with independent-particle optics (10 atoms, 8×8×8 k-mesh, 88 bands, k·p interpolation between the k-points, spin-polarised): 34 s on 16 vCPUs (AMD EPYC).", "r²SCAN+U single point with independent-particle optics (10 atoms, 8×8×8 k-mesh, 1 k-point for the optics, 29 empty bands, spin-polarised): 23 s on 16 vCPUs (AMD EPYC).", "Together these used 22 vCPU-minutes."]}}